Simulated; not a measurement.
{"formula": "AuZnGa4", "space_group": "P222", "property": "Bader charges", "method": {"name": "r²SCAN, with Bader's analysis of the density", "program": "our DFT code", "known_error": "In our tests on over 100 crystals, our DFT code's and VASP's mean charges of an element differed by 0.01 e in the median, and by about 0.3 e at most, in perchlorates, where our DFT code's match a calculation with all the electrons."}, "notes": ["Sites are numbered by element in the order of the structure's list, and are given only where an element's atoms differ by 0.05 e or more.", "A Bader charge is not an oxidation state: in a salt it's usually smaller, and in an alloy it also counts how the atoms share the space.", "Our own script averages the atoms' charges, and gives any maximum of the density on a bond between two like atoms of a non-metal or metalloid to those atoms.", "Electrons between the atoms, as in an electride, count as an atom's unless the density has a maximum there.", "The values leave out spin–orbit coupling."], "values": {"mean_charges_e": {"Au": -0.92, "Zn": 0.14, "Ga": 0.19}, "charges_of_unlike_sites_e": {"Au1": -0.86, "Au2": -0.97, "Ga1": 0.25, "Ga2": 0.13}, "mean_basin_volumes_Å3": {"Au": 22.8, "Zn": 14.3, "Ga": 16.9}}, "structure": {"cell": {"a": 5.526, "b": 6.152, "c": 6.159}, "sites": [["Au", "1a", 0, 0, 0], ["Au", "1g", 0, 0.5, 0.5], ["Zn", "1b", 0.5, 0, 0], ["Zn", "1c", 0, 0.5, 0], ["Ga", "4u", 0.2494, 0.1543, 0.6504], ["Ga", "4u", 0.332, 0.337, 0.2249]], "relaxed_in": "r²SCAN", "starting_structure": "a calculated one from the Alexandria database"}, "ground_state": {"method": "r²SCAN", "program": "our DFT code", "energy_above_hull_meV_per_atom": 133, "magnetic_order": "none"}, "run_times": {"this_property": ["Our DFT code, r²SCAN single point with Bader charges (12 atoms, 384 k-points): 2.1 min on 4 vCPUs (Intel Xeon)."]}}